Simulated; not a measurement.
{"step": "H2O* + O* → 2 OH*", "covered_by": "O*, 18 in the cell, or 11.8 a nm²", "face": "TaSi₂(10-12)", "about": "Part of a network of reactions for the thermal atomic layer deposition of TaSi2 on itself. The slab was cut from the crystal at rev-vdW-DF2's lattice (a = 4.800, c = 6.586 Å), and is 7.6 Å thick, with its lowest 52% of atoms held and Si outermost. In rev-vdW-DF2 it had the lowest surface energy of 24 endings of 6 low-index faces that aren't polar, each in its smallest cell, at chemical potentials midway between those of the film's equilibria with its two neighbouring solids. In rev-vdW-DF2's tests of this slab with Cl, CO and an adatom, a finer k-mesh than the energies' moved an energy of adsorption by up to 0.009 eV (0.6%), a wider cell (where the site was the same) by 0.01 eV (0.7%), and more held layers by 0.06 eV (3.8%), where the percentages are of those energies' mean size.", "method": "Plane-wave PAW DFT in our DFT code. rev-vdW-DF2 made the structures and vibrations, from starts that learned potentials proposed, and r²SCAN+rVV10, optB88-vdW and RPBE are single points on those structures. optB88-vdW is close kin to rev-vdW-DF2, so their agreement shows little. RPBE has no dispersion, so it binds large fragments too weakly, to the slab and to each other. A star marks what is adsorbed. Energies are electronic, with no zero-point energy unless they say so. PET-MAD ran with D3 dispersion. The slab is Ta27Si60, with its lowest 45 atoms held, in a cell of 1.53 nm² by 22.5 Å, with a dipole correction. Its k-mesh is 2×2 shifted for structures and 3×3 shifted for energies, which are extrapolated from a Gaussian smearing of 0.2 eV. Each energy had a search for lower electronic states. rev-vdW-DF2's also tested for a magnet, and the other methods have spin only where it found one. In a bond or a structure the slab's atoms are marked (s) and the layer's (l), and z is from the slab's highest atom under the layer alone. Atoms count as bonded within 1.22 times the sum of their covalent radii plus 0.1 Å, and hollows of different stacking aren't told apart. Wavenumbers are with the slab held still, so by the reduced mass the stretch of a bond to one of its atoms is too low, by up to about half where that atom is much the lighter. The layer is held still too, so the stretch of a heavy atom's bond to one of its light atoms can be several times too low. The layer's copies are spectators, and whatever the equation names is added to them. Every structure has that same count, which stay whole on the slab but are arranged anew, and its energy is taken against the layer alone, as its own search arranged it, which needn't be the lowest way. What is added can squeeze the spectators into the rest of a small cell, which can cost more than on a wide face at this coverage. Only a metal atom that is added, bare or in a complex, may bond to spectators, and not if one of its ligands is their like. Any other bond to one counts as another species, and so as another step. Whether such a layer would form, or last at a process's temperature, isn't tested here. Each reactant and product is at its lowest found, in a cell of its own with the whole layer.", "the_layer_alone_in_rev-vdW-DF2": {"copies_by_their_bonds": {"O to 2 Si": 6, "O to 1 Si and 2 Ta": 6, "O to 2 Si and 1 Ta": 3, "O to 1 Si and 1 Ta": 3}, "copies_under_a_slab_atom": 1, "it_rebuilds_the_face": "It moves atoms of the slab by up to about 1.1 Å."}, "search": "The learned potential PET-MAD began 18 scans and 40 guesses with the bonds half made, tried tops in 80 further arrangements of the spectators, and refined the lowest. A further search put DFT's top on the clean face among the spectators. DFT tried only the lowest few paths, and a lower one may exist. Moves between sites, of the spectators too, are taken to be faster than the step.", "known_errors": ["Against 15 barriers of small molecules on Ru, Rh, Ir and NiAl, derived from measurements (three are those of functionals that match molecular beams, one of them RPBE), the mean absolute error was 0.41 eV (46% of the mean size) in rev-vdW-DF2, 0.50 (55%) in r²SCAN+rVV10, 0.35 (39%) in optB88-vdW and 0.16 (18%) in RPBE. On average rev-vdW-DF2 put the 7 from the gas 0.56 eV (77%) too low, the 5 splittings on the surface 0.29 eV (31%) too low and the 3 recombinations 0.28 eV (22%) too high. In rev-vdW-DF2, 29 differences between them of over 0.2 eV (0.87 on average) were 58% off, and 86% had the right sign. So rev-vdW-DF2 missed our pass mark (0.2 eV and 25%, with differences under 50% off and 85% right in sign). RPBE met it. Trends between faces are barely tested. No measured case had a halogen, a precursor or a large ligand, or was on Mo or a silicide.", "That check is of clean faces. Among spectators only two values were checked, water's binding among O on Ru and CO's barrier to burning among O on Rh (with 0.44 of a layer, against the measured 0.5), and the mean absolute error was 0.18 eV (20% of the mean size) in rev-vdW-DF2, 0.33 (37%) in r²SCAN+rVV10, 0.18 (21%) in optB88-vdW and 0.27 (30%) in RPBE. These are too few for a pass.", "A lower arrangement may exist. A fragment that is no step's reactant has seldom had such a start.", "Of 161 random states and tops on covered faces, a search twice as long from another seed found one lower by over 0.1 eV for 29 (18%), by 1.12 eV at most, and only a higher one for 25. It found one for 1 of the 2 that had none.", "In 14 random cases with no spin in the narrower cells, VASP's r²SCAN+rVV10 gave the saddles' heights over their two ends within 0.008 eV of this program's on average (1.0% of their mean size), and 0.04 eV at worst."], "outcome": "The top is a saddle that was converged on DFT's forces, with a negative curvature along its mode. DFT relaxations from its two sides gave the structures before and after it. Those could stop at 0.05 eV/Å, so either may be a shelf and no true minimum.", "top_above_the_reactants_eV": {"covered": {"rev-vdW-DF2": 0.49, "r²SCAN+rVV10": 0.6, "optB88-vdW": 0.43, "RPBE": 0.75, "range": "0.32 eV, 56% of their mean size (0.17 eV without RPBE)"}, "clean": {"rev-vdW-DF2": 0.13, "r²SCAN+rVV10": 0.17, "optB88-vdW": 0.21, "RPBE": 0.22}}, "top_above_the_products_eV": {"covered": {"rev-vdW-DF2": 2.36, "r²SCAN+rVV10": 2.18, "optB88-vdW": 2.59, "RPBE": 2.4, "range": "0.41 eV, 17% of their mean size (0.41 eV without RPBE)"}, "clean": {"rev-vdW-DF2": 0.44, "r²SCAN+rVV10": 0.66, "optB88-vdW": 0.44, "RPBE": 0.49}}, "reaction_energy_eV": {"covered": {"rev-vdW-DF2": -1.87, "r²SCAN+rVV10": -1.59, "optB88-vdW": -2.16, "RPBE": -1.65, "range": "0.57 eV, 31% of their mean size (0.57 eV without RPBE)", "signs": "agree"}, "clean": {"rev-vdW-DF2": -0.31, "r²SCAN+rVV10": -0.49, "optB88-vdW": -0.23, "RPBE": -0.28}}, "rise_of_the_top_from_the_clean_face_eV": {"rev-vdW-DF2": -0.31, "r²SCAN+rVV10": -0.62, "optB88-vdW": -0.35, "RPBE": -0.45, "range": "0.31 eV, 72% of their mean size (0.31 eV without RPBE)", "signs": "agree"}, "rates": {"about": "By transition-state theory, at kT/h over the highest in free energy of the top and the two sides, with no tunnelling, diffusion or count of equivalent paths. Where two fragments meet, a constant is per site, and is to be multiplied by both coverages. The adsorbate's atoms vibrate harmonically on a rigid slab, with imaginary modes and those under 50 cm⁻¹ raised to that, which understates the entropy of what is loosely bound. They leave out the layer's own vibrations and the entropy of its arrangements.", "°C": [200, 300, 400], "forward": {"rev-vdW-DF2_zero_point_change_to_the_top_eV": -0.1, "rev-vdW-DF2_prefactor_over_the_top_at_300_°C_per_s": "2.7e+12", "log10_rate_constant_per_s": {"rev-vdW-DF2": [8.3, 9.0, 9.5], "r²SCAN+rVV10": [7.1, 8.0, 8.7], "optB88-vdW": [8.9, 9.6, 10.0], "RPBE": [5.5, 6.7, 7.6], "range": [3.4, 2.9, 2.4], "range_without_RPBE": [1.8, 1.6, 1.3]}}, "backward": {"rev-vdW-DF2_zero_point_change_to_the_top_eV": -0.08, "rev-vdW-DF2_prefactor_over_the_top_at_300_°C_per_s": "8.1e+11", "log10_rate_constant_per_s": {"rev-vdW-DF2": [-12.3, -8.1, -5.2], "r²SCAN+rVV10": [-10.4, -6.6, -3.8], "optB88-vdW": [-14.7, -10.1, -6.9], "RPBE": [-12.7, -8.4, -5.4], "range": [4.3, 3.5, 3.1], "range_without_RPBE": [4.3, 3.5, 3.1]}}}, "in_rev-vdW-DF2": {"apart": {"H2O*": "O to 1 Si", "O*": "O to 2 Si", "OH*": "O to 1 Si"}, "along_the_path": {"before": {"eV_against_the_top_on_the_structures_mesh": -0.06, "parting_O1–H3_Å": 1.04, "forming_H3–O4_Å": 1.56, "bonded": "O to 1 Si; O to 1 Si and 1 Ta"}, "top": {"eV_against_the_top_on_the_structures_mesh": 0.0, "parting_O1–H3_Å": 1.25, "forming_H3–O4_Å": 1.19, "bonded": "O to 1 Si; O to 1 Si and 1 Ta"}, "after": {"eV_against_the_top_on_the_structures_mesh": -0.04, "parting_O1–H3_Å": 1.66, "forming_H3–O4_Å": 1.01, "bonded": "O to 1 Si; O to 1 Si and 1 Ta"}}, "at_the_top": {"bonds_to_the_slab_Å": {"O1–Si(s)": [1.77], "O4–Si(s)": [1.64], "O4–Ta(s)": [2.21]}, "own_bonds_Å": {"O1–H2": 0.98, "O1–H3": 1.25, "H3–O4": 1.19}, "bader_charge_e": -1.53, "bader_charges_e": {"O1": -1.32, "H2": 0.6, "H3": 0.65, "O4": -1.46}, "work_function_eV": {"the_layer_alone": 5.5, "with_it": 5.37}, "wavenumbers_cm-1": "506i 170 219 368 398 543 620 833 922 1302 1420 3571", "to_the_nearest_spectators_Å": ["H2–O(l) 2.47", "O1–O(l) 2.60", "O1–O(l) 2.71"], "structure_Å": "O1 0.00 0.00 1.56; H2 -0.93 -0.15 1.84; H3 0.48 -1.07 1.15; O4 0.85 -1.95 0.43; Si(s) 0.12 1.11 0.19; Ta(s) -0.19 -1.55 -1.48; Si(s) 1.39 -3.27 -0.37; O(l) -3.01 -0.94 0.79; O(l) 1.74 1.25 0.08; O(l) -0.51 2.55 0.80"}}, "doubts": ["Some of these results are doubtful; see the notes after them."], "notes_on_the_results": {"doubts": ["H2O*, with the layer, moves an atom of the slab by about 1.21 Å, so it doesn't simply lie on the face as that was cut.", "O*, with the layer, moves an atom of the slab by about 1.27 Å, so it doesn't simply lie on the face as that was cut.", "O* on the clean face moves an atom of the slab by 0.77 Å, so it doesn't simply lie on the face as that was cut.", "OH*, with the layer, moves an atom of the slab by about 1.75 Å, so it doesn't simply lie on the face as that was cut.", "The top, with the layer, moves an atom of the slab by about 1.24 Å, so it doesn't simply lie on the face as that was cut.", "In rev-vdW-DF2 the minimum just after the top is shallow, and lies about 2.32 eV above the products' own states. The way on from there wasn't followed, so the barrier may be too low."]}, "run_times": ["a search for a fragment's layers with the learned potential PET-MAD (120 atoms): 5,534 s on 16 vCPUs (AMD EPYC).", "anneals by molecular dynamics, and relaxations with a learned potential, and not DFT (105 atoms): 125 s on one shared H100.", "relaxations with a learned potential, and not DFT (105 atoms): 2 s on one shared H100.", "rev-vdW-DF2 relaxation of a slab in our DFT code, 5 runs (105 atoms): 130 to 237 s each on 16 vCPUs (AMD EPYC, Intel Xeon).", "rev-vdW-DF2 single point on a slab in our DFT code, with a search for lower electronic states, 5 runs (105 to 109 atoms): 36 to 704 s each on 16 vCPUs (AMD EPYC, Intel Xeon).", "a search for a fragment's poses with the learned potential PET-MAD (90 atoms): 179 s on 16 vCPUs (AMD EPYC).", "a search for a step's saddles with the learned potential PET-MAD, 3 runs (91 to 109 atoms): 1,090 to 1,468 s each on 16 vCPUs (AMD EPYC).", "a search for a fragment's poses among spectators with the learned potential PET-MAD (108 atoms): 971 s on 16 vCPUs (AMD EPYC).", "rev-vdW-DF2 search for a saddle and its ends in our DFT code, with the learned potential PET-MAD choosing the steps, 3 runs (109 atoms): 637 to 2,842 s each on 16 vCPUs (AMD EPYC, Intel Xeon).", "r²SCAN+rVV10 single point on a slab in our DFT code, with a search for lower electronic states, 3 runs (105 to 109 atoms): 208 to 391 s each on 16 vCPUs (AMD EPYC, Intel Xeon).", "optB88-vdW single point on a slab in our DFT code, with a search for lower electronic states, 3 runs (105 to 109 atoms): 70 to 234 s each on 16 vCPUs (AMD EPYC, Intel Xeon).", "RPBE single point on a slab in our DFT code, with a search for lower electronic states, 3 runs (105 to 109 atoms): 96 to 256 s each on 16 vCPUs (AMD EPYC, Intel Xeon).", "rev-vdW-DF2 force constants of an adsorbate by finite differences in our DFT code (109 atoms): 578 s on 16 vCPUs (AMD EPYC)."]}